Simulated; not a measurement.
{"formula": "CeOs4P12", "space_group": "Im-3", "property": "the elastic constants, and the bulk, shear and Young's moduli, in HSE06+D3", "method": {"name": "small strains in HSE06, starting from the crystal as relaxed in HSE06+D3", "program": "dft", "run_in": "HSE06+D3", "as_run": ["The DFT code strained the relaxed crystal in HSE06+D3. Its stresses aren't corrected for its coarse k-mesh, since r²SCAN may not hold this insulator's state."], "in_general": "The crystal is relaxed in HSE06, with D3 dispersion if its ground state is in HSE06+D3 or has layers, chains or molecules, and strained slightly along each independent direction, in its magnetic order. Each cell's atoms are relaxed on a coarse k-mesh, and r²SCAN's change of stress on a fine one corrects for that, except in magnetic, correlated or nearly gapless insulators. The moduli are Hill's means at 0 K. The DFT code relaxes the crystal and each strained cell's atoms, and gives the stresses. Our own scripts combine them and fit the constants."}, "notes": ["The DFT code strained the relaxed crystal in HSE06+D3. Its stresses aren't corrected for its coarse k-mesh, since r²SCAN may not hold this insulator's state."], "values": {"bulk_modulus_in_HSE06+D3_in_GPa": 216, "shear_modulus_in_HSE06+D3_in_GPa": 138, "Young's_modulus_in_HSE06+D3_in_GPa": 342}, "structure": {"cell": {"a": 7.963}, "sites": [["Ce", "2a", 0, 0, 0], ["Os", "8c", 0.25, 0.25, 0.25], ["P", "24g", 0, 0.143, 0.3582]], "relaxed_in": "HSE06+D3", "starting_structure": "a calculated one from the Materials Project"}, "notes_on_the_results": {"notes": ["Elastic constants in GPa (atoms relaxed under strains of about 1%): C₁₁ = 405, C₁₂ = 122, C₄₄ = 136.", "A polycrystal, by Hill's mean: bulk modulus 216 GPa, shear modulus 138 GPa, Young's modulus 342 GPa, Poisson's ratio 0.24."]}, "run_times": {"this_calculation": ["HSE06+D3 relaxation in a fixed cell for the elastic constants, 3 runs (34 atoms, 2×2×2 k-mesh, spin-polarised): from 15 min (4 steps) to 80 min (7 steps) on 16 vCPUs, summing to 2.2 h."]}}